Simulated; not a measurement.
{"series": "Cr on As's site in different crystals", "what_changes": "the host, in order of its band gap", "about": "These values are gathered from the members' own records, and the series may have further members that aren't given here. A pair of members is compared in the methods that have both. The methods disagree on it if two put it in opposite orders, each by more than any stated margin, and it's otherwise too close to tell if one is within that margin. Signs are counted likewise. A percentage is null where the mean size is within the margin. Agreement between methods doesn't show that they're right.", "quantities": [{"quantity": "the acceptor level, at which it turns negative, in eV above the valence-band top", "methods_and_checks": ["Each member is one guest atom in a supercell at one k-point, corrected for the cell's size, and usually by a larger cell in r²SCAN, which in narrow gaps has four. With VASP its structures were searched for in PBEsol and relaxed in r²SCAN, with rVV10 where that is named. The hybrids HSE06 and DD-RSH-CAM, in our DFT code, start mainly from those and from each other's, and r²SCAN's levels are set against HSE06's band edges, so the three aren't independent. Spin–orbit coupling is left out. Where an element has several sites, members may be on different ones. A value that isn't settled is left out, and the members' own records have further doubts. On 104 measured levels r²SCAN was 14% of the gap off on average, which passed our mark. It missed on 3d metals on a site and in Ge. On 105 measured levels HSE06 was 13% of the gap off on average, which passed our mark. It missed on 3d metals on a site, on interstitials and in Ge. On 98 measured levels DD-RSH-CAM was 16% of the gap off on average, which passed our mark. It missed on 3d metals on a site, on interstitials, in Ge, on single acceptors, on interstitial hydrogen and on 3d metals. The tests of the method as it's run here weren't blind: the calculation, and our rules for which values count, were refined after results on those cases had been seen, though nothing was fitted to them. In earlier blind tests against measurement, all three passed our mark on hydrogen and missed it on single donors, and r²SCAN passed it on 3d metals and missed it on single acceptors. A level in the gap is never negative, so the tally of signs says nothing here."], "members": [{"member": "As2Te3 (C2/m)", "note": "None was found in HSE06. None is counted, though there may be one, in r²SCAN+rVV10.", "DD-RSH-CAM": 0.54}, {"member": "As2Se3 (C2/m)", "note": "None was found in HSE06. None is counted, though there may be one, in r²SCAN+rVV10.", "DD-RSH-CAM": 0.89}, {"member": "As2Se3 (P2_1/c)", "r²SCAN+rVV10": 1.41, "HSE06": 1.25, "DD-RSH-CAM": 0.97}]}, {"quantity": "formation energy from the elements at 0 K, with the Fermi level in mid-gap, in eV", "methods_and_checks": ["The guest comes from its element at 0 K, and any atom that it replaces returns to its own, so no compound limits their chemical potentials. The Fermi level is in the middle of HSE06's gap, and each method has its own lowest charge there. The elements have r²SCAN's structures and magnetic orders in each method, but for weak moments and moves worth under 0.05 eV, and any change that r²SCAN found in a larger supercell is added in each. Unless it's noted otherwise, the r²SCAN and rev-vdW-DF2 values are VASP's, shifted by our DFT code's difference from it on single points in r²SCAN. The HSE06 value comes from the same code and supercells as its levels, with no dispersion forces. The rev-vdW-DF2 value comes from single points in VASP on r²SCAN's structures and spins, at each charge within 0.5 eV of the lowest in r²SCAN. HSE06's and rev-vdW-DF2's formation energies haven't been checked against measurements."], "members": [{"member": "As2Te3 (C2/m)", "note": "HSE06's value rests on elemental Cr, and a hybrid is poorly suited to a magnetic metal.", "r²SCAN+rVV10": -1.2, "HSE06": -1.51, "rev-vdW-DF2": -0.54}, {"member": "As2Se3 (C2/m)", "note": "HSE06's value rests on elemental Cr, and a hybrid is poorly suited to a magnetic metal.", "r²SCAN+rVV10": -1.98, "HSE06": -2.27, "rev-vdW-DF2": -1.12}, {"member": "As2Se3 (P2_1/c)", "note": "HSE06's value rests on elemental Cr, and a hybrid is poorly suited to a magnetic metal.", "r²SCAN+rVV10": -0.43, "HSE06": -0.62, "rev-vdW-DF2": 0.1}], "agreement": {"margin": 0.1, "all methods": {"on_each_member's_sign": {"agree": 2, "disagree": 0, "too_close_to_tell": 1}, "on_each_pair's_order": {"agree": 3, "disagree": 0}}, "HSE06 against r²SCAN+rVV10": {"on_each_member's_sign": {"agree": 3, "disagree": 0}, "on_each_pair's_order": {"agree": 3, "disagree": 0}, "mean_difference": -0.263, "mean_absolute_difference_as_percent_of_the_mean_size": 21.9, "mean_absolute_difference_in_changes_between_members_as_percent_of_their_mean_size": 7.7}, "rev-vdW-DF2 against r²SCAN+rVV10": {"on_each_member's_sign": {"agree": 2, "disagree": 0, "too_close_to_tell": 1}, "on_each_pair's_order": {"agree": 3, "disagree": 0}, "mean_difference": 0.683, "mean_absolute_difference_as_percent_of_the_mean_size": 56.8, "mean_absolute_difference_in_changes_between_members_as_percent_of_their_mean_size": 21.3}}}]}